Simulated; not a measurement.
{"formula": "Ge3Te4", "space_group": "R-3m", "property": "Bader charges", "method": {"name": "r²SCAN+rVV10, with Bader's analysis of the density", "program": "our DFT code", "known_error": "In our tests on over 100 crystals, our DFT code's and VASP's mean charges of an element differed by 0.01 e in the median, and by about 0.3 e at most, in perchlorates, where our DFT code's match a calculation with all the electrons."}, "notes": ["A Bader charge is not an oxidation state: in a salt it's usually smaller, and in an alloy it also counts how the atoms share the space.", "Our own script averages the atoms' charges, and gives any maximum of the density on a bond between two like atoms of a non-metal or metalloid to those atoms.", "Electrons between the atoms, as in an electride, count as an atom's unless the density has a maximum there.", "The values leave out spin–orbit coupling."], "values": {"mean_charges_e": {"Ge": 0.39, "Te": -0.3}, "mean_basin_volumes_Å3": {"Ge": 18.9, "Te": 33.5}}, "structure": {"cell": {"a": 4.01, "c": 41.085}, "sites": [["Ge", "3a", 0, 0, 0], ["Ge", "6c", 0, 0, 0.2431], ["Te", "6c", 0, 0, 0.1275], ["Te", "6c", 0, 0, 0.3752]], "relaxed_in": "r²SCAN+rVV10", "starting_structure": "a calculated one from the Alexandria database"}, "ground_state": {"method": "r²SCAN+rVV10", "program": "our DFT code", "energy_above_hull_meV_per_atom": 29, "magnetic_order": "none"}, "run_times": {"this_property": ["Our DFT code, r²SCAN+rVV10 single point with Bader charges (7 atoms, 432 k-points): 18 s on 4 vCPUs (AMD EPYC)."]}}